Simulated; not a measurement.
{"formula": "Mg3ZnO4", "space_group": "Cmmm", "property": "point defect", "of": {"defect": "Al on Mg's site", "site": ["Mg", "2a", 0, 0, 0]}, "method": {"name": "DD-RSH-CAM supercell at one k-point, with the atoms held where r²SCAN left them after a search in PBEsol, and corrected for its size", "program": "VASP 6.6.1, with our DFT code for the band gap and the permittivities, and pydefect 0.10.1 for the correction", "known_error": "Seventeen donors' levels were 0.19 eV from measured ones on average, but the six deeper than 0.1 eV were 0.4 off and the worst 1.7."}, "notes": ["Only the nearest neighbours are listed, so longer bonds may be left out.", "The remaining notes are on the crystal's structure and ground state.", "The gap in r²SCAN is typically 20 to 30% too narrow, by our tests."], "caution": "Some of these results are doubtful; see the notes after them.", "structure": {"cell": {"a": 5.965, "b": 8.44, "c": 2.987}, "sites": [["Mg", "2a", 0, 0, 0], ["Mg", "4f", 0.25, 0.25, 0.5], ["Zn", "2b", 0.5, 0, 0], ["O", "4h", 0.2452, 0, 0.5], ["O", "4i", 0, 0.2473, 0]], "relaxed_in": "r²SCAN", "starting_structure": "a calculated one from the Alexandria database"}, "values": {"host_band_gap_eV": 7.15, "stable_charges": [1, 0], "transition_levels": [{"charges": "+1/0", "above_valence_band_eV": 7.12, "below_conduction_band_eV": 0.03, "kind": "shallow donor"}]}, "ground_state": {"method": "r²SCAN", "program": "our DFT code", "energy_above_hull_meV_per_atom": 24, "magnetic_order": "none"}, "notes_on_the_results": {"notes": ["Charges from +1 to −1 were calculated, in a supercell of 96 atoms whose images lie 10.3 Å apart. There, at one mean-value k-point, away from Γ, VASP relaxed ten defect structures with PBEsol, and then, with r²SCAN, the best at each charge that the defect held. A relaxation stops, often at its first step in the second functional, once it is predicted to gain under 4 meV more in the first or 8 meV in the second, and that gain is counted. One that runs out of steps may have up to 50 meV left. The size correction (after Kumagai and Oba) uses a static permittivity of 12.0 to 12.8 by axis. Of two sites it is on the one that is lowest at a charge of +1, by 0.22 eV in PBEsol. Its other charges were started only there, and on another site its levels may differ.", "VASP then ran DD-RSH-CAM on two of the defect's structures and on the perfect cell, with the atoms held. Those are the states that were stable in r²SCAN or might become so, and the hybrid hasn't tested any other charge. The valence-band top is the perfect cell's highest level, moved by r²SCAN's step from its k-point to the true top, and the gap of 7.1 eV is DD-RSH-CAM's by our DFT code. DD-RSH-CAM's share of exact exchange falls from 100% at short range to 30% at long range, which is the inverse of the crystal's electronic permittivity, and is half way between at 0.3 Å.", "As the Fermi level rises through the gap, the defect's charge goes from +1 to 0. (+1/0) is shallow: no deeper state of its electron was found, and a hydrogen-like model with a calculated band mass of 0.33 free-electron masses binds it by roughly 0.03 eV. No negative state was found to be stable in the gap.", "Counting from the valence-band top, the study from r²SCAN's energies, in HSE06's gap of 5.3 eV, has (+1/0) shallow, about 0.03 eV from the conduction-band bottom by a hydrogen-like model.", "At a charge of +1, it has 6 O at 1.95 Å, where Mg had 6 O at 2.09 Å.", "In DD-RSH-CAM some of the charge is in a band at a charge of 0, so that state is left out.", "At a charge of −1 the extra electrons spread widely from each of the search's usual starting structures that settled in PBEsol, whose conduction band lies too low. So three distorted starting structures were relaxed again at a k-point where that band lies 1.10 eV higher. None gave a settled structure with those electrons localised in the gap. A DX centre isn't ruled out.", "These further numbers aren't settled. A state at a charge of 0 isn't counted, since some of the charge is in a band. If it is counted, then by DD-RSH-CAM's own states, at +1 and 0, (+1/0) lies 0.14 eV below the conduction-band bottom. The energy of so spread an electron depends on the cell. At its one k-point, the perfect crystal's lowest empty level lies 0.66 eV above the conduction-band bottom, and the electron gains up to 0.55 eV by exchange with itself.", "A shallow level's depth isn't the hybrid's own, since the model takes its mass and permittivity from the study in r²SCAN. In our tests on nine oxides of Zn, Cd or main-group metals, DD-RSH-CAM's gap was always wider than the measured one, by 0.7 eV on average. So this gap may be too wide, and levels may lie nearer one edge or both than is given.", "Another form of this crystal is 1 meV per atom lower, so this one may be unstable to a distortion that this supercell can't hold."]}, "run_times": {"this_property": ["Our DFT code, r²SCAN DFPT permittivity and Born charges with their ground state (8 atoms, 120 k-points, further k-points of its own for the field's response): 13 s on 4 vCPUs (AMD EPYC).", "Our DFT code, RPA@r²SCAN dielectric matrix at one q-point with its ground state (8 atoms, 9 k-points, 675 empty bands, 150 eV screening cutoff): 15 s on 4 vCPUs (Intel Xeon).", "Our DFT code, DD-RSH-CAM single point (8 atoms, 105 k-points): 16 s on 16 vCPUs (Intel Xeon).", "Our DFT code, DD-RSH-CAM's screened stand-in single point with band energies (8 atoms, 105 k-points, bands at 4 k-points): 27 s on 16 vCPUs (Intel Xeon).", "Our DFT code, r²SCAN single point (8 atoms, 120 k-points): 3 s on 4 vCPUs (AMD EPYC).", "Our DFT code, HSE06 single point with band energies (8 atoms, 105 k-points, bands at 4 k-points): 17 s on 16 vCPUs (Intel Xeon).", "Our DFT code, r²SCAN single point with band energies (8 atoms, 250 k-points, bands at 4 k-points): 4 s on 4 vCPUs (AMD EPYC).", "Our DFT code, r²SCAN DFPT Γ-point phonons, permittivity and Born charges with their ground state (8 atoms, 120 k-points, further k-points of its own for the field's response): 10 s on 16 vCPUs (AMD EPYC).", "pydefect, finite-size charge corrections, 11 runs: 2 to 3 s each on 4 vCPUs (AMD EPYC), summing to 31 s.", "Its runs, timed or not, include those on the perfect crystal, and the semilocal search for the defect's structures."]}}